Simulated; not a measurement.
{"formula": "ZnV2Te4", "space_group": "I4_1/amd", "property": "magnetocrystalline anisotropy and orbital moments", "method": {"name": "r²SCAN with spin–orbit coupling, in the projected form, by second variation, summed by tetrahedra, without the spins' canting", "program": "dft", "known_error": "On 20 ferromagnetic metals in our tests, given their measured structures and orders, it had the measured easy direction for 16 and the anisotropy constant within a factor of two for 10, but another order can reverse its sign. r²SCAN has no unique form for spins that can tilt. On 60 random magnets with small cells, in the DFT code but with smearing, older PAW data and coarser k-meshes, the spin–orbit part in its multicollinear form, which we trust less, differed from the projected form's by a median of 21%, and had the other sign for 6."}, "notes": ["The remaining notes are on the crystal's structure and ground state.", "r²SCAN+rVV10 can give a metal moments that are too large, or that the real one lacks, and can choose the wrong order."], "structure": {"origin_choice": 2, "cell": {"a": 7.902, "c": 11.761}, "sites": [["Zn", "4a", 0, 0.75, 0.125], ["V", "8d", 0, 0, 0.5], ["Te", "16h", 0, 0.0064, 0.2645]], "relaxed_in": "r²SCAN+rVV10", "starting_structure": "a calculated one from the Open Quantum Materials Database"}, "values": {"anisotropy_constant_MJ_per_m3": -2.77, "anisotropy_energy_meV_per_magnetic_atom": -1.6, "easy_plane_at_right_angles_to": "c", "direction_is_clear_of_the_k_point_error": true, "field_that_turns_it_out_of_the_plane_T": 27, "spin_magnetisation_T": 0.26, "orbital_moments_μB": {"spins along c": {"V": -0.042, "Te": 0.02}, "spins along a": {"V": -0.027, "Te": 0.018}}}, "ground_state": {"method": "r²SCAN+rVV10", "program": "dft", "energy_above_hull_meV_per_atom": 59, "magnetic_order": "ferromagnetic"}, "notes_on_the_results": {"notes": ["Spin–orbit coupling is added to the collinear state by second variation. In r²SCAN the spin moments within atomic spheres are V 2.10, Te −0.11 μB.", "The spins lie in the plane at right angles to c. Along c they cost 1.59 meV per magnetic atom more, so K = −2.77 MJ/m³, to within about 0.17 from the k-points and how they are summed.", "In meV per magnetic atom, the energy along a less that along c is made of −1.39 from spin–orbit coupling in second variation with smearing, −0.20 from removing the smearing and +0.00 from the dipolar fields between the atoms (without a sample's shape). Half the change in each element's spin–orbit energy is Zn +0.00, V −0.06, Te −0.70. That splits what two elements cause together equally between them, and would add up to the first part if second order were exact. Here the shares add up to −0.76, which is far from it, so they are at best a rough guide to which element causes the anisotropy.", "Orbital moments are means over a site's atoms, projected on orthogonalised (Löwdin) atomic orbitals, in second variation, and positive where parallel to the atom's spin.", "As a magnet it has no easy axis, and so no magnetic hardness.", "The dipolar part is summed over the spin density of the run without spin–orbit coupling. It leaves out each atom's field on itself, taking an atom to be all the points that lie nearest to it.", "In its projected form, r²SCAN sees the spin density only along the direction that is being tested, so a tilt of the spins away from that direction has no exchange field. Symmetry lets the spins cant when they lie along some of these directions. The projected form leaves out the energy of that canting, which can exceed the whole anisotropy, and reverse its sign.", "The finest k-mesh has 3,375 points. The directions' energies are summed on it by tetrahedra, which have no smearing but converge more slowly with the k-mesh. The density, the spin and orbital moments and the elements' shares have a Gaussian smearing of 0.1 eV. The PAW data and the cutoff, of 429 eV, are the defaults of the DFT code.", "The anisotropy is for 0 K, and includes the dipolar energy. We haven't tested the orbital moments against measurements. The anisotropy belongs to the distorted crystal, and can be quite different in space group Fd-3m, with which the relaxation began.", "The remaining notes are on the crystal's structure and ground state.", "The crystal's relaxation began in space group Fd-3m with 14 atoms in the primitive cell, and didn't keep that symmetry."]}, "run_times": {"this_property": ["r²SCAN single point (14 atoms, 5×5×5 k-mesh, spin-polarised): 57 s on 4 vCPUs (Intel Xeon).", "NumPy and SciPy, dipolar sum over the spin density: 21 s on 4 vCPUs (Intel Xeon).", "r²SCAN single point with force-theorem magnetic anisotropy, continued from the converged state, 2 runs (14 atoms, 5×5×5 k-mesh, spin-polarised): 7.0 min (10×10×10 k-mesh for the non-self-consistent bands) and 14 min (15×15×15 k-mesh for the non-self-consistent bands) on 4 vCPUs (Intel Xeon).", "Together these used 91 vCPU-minutes."]}}